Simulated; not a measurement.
{"title": "Ga(CH₃)₂* → GaCH₃* + CH₃*, at two bonded surface atoms (Ga–CH₃ and P–Ga(CH₃)₂) on GaP(110)", "sort": "decomposition of an adsorbed fragment", "process": "epitaxy on GaP from the vapour, or its doping, pretreatment or contamination", "equation": "Ga(CH₃)₂* → GaCH₃* + CH₃*", "surface": "GaP(110): unreconstructed, and the face of cleavage rather than the usual one of growth. It is clean but for the reacting site. The site is two bonded surface atoms (Ga and P), of which the first bears CH₃ and the second Ga(CH₃)₂. In the equation, * marks a group on the surface.", "series": [{"series": "decomposition of an adsorbed fragment, as the crystal changes (reaction: Ga(CH₃)₂* → GaCH₃* + CH₃*; face: (110); cover of the other sites: none; site: two bonded surface atoms; group's atom: the anion; other atom's group: CH₃)", "what_changes": "the crystal", "here": "GaP, at two bonded surface atoms (Ga–CH₃ and P–Ga(CH₃)₂)"}, {"series": "decomposition of an adsorbed fragment, as the reaction changes (crystal: GaP; face: (110); cover of the other sites: none; site: two bonded surface atoms; group's atom: the anion; other atom's group: CH₃)", "what_changes": "the reaction", "here": "Ga(CH₃)₂* → GaCH₃* + CH₃*, at two bonded surface atoms (Ga–CH₃ and P–Ga(CH₃)₂)"}], "method": {"slab": "The slab has 5 atomic layers, and was built at the bulk's r²SCAN+rVV10 lattice constants. Its lowest layer is held, as is the underside's ending of H. The top's reconstruction and cover were chosen, and weren't tested against others. For this record DFT relaxed all but the 24 held atoms of the slab's 85 (Ga₃₁P₃₀C₃H₂₁), in a periodic cell of 11.53 by 10.87 Å at 90° (1.25 nm²) that is 25 Å high. Any DFT that went into making the slab beforehand, as for its lattice constants, was done in our DFT code, another plane-wave PAW code.", "dft": "Plane-wave PAW DFT in VASP 6.6.1, with a cutoff of 500 eV, a 2×2 mesh of k-points shifted from Γ by 0.5 and 0.5 of a step, Gaussian smearing of 0.02 eV and a dipole correction. The PAW datasets are VASP's C_GW_new, Ga_d, H_GW and P_h, whose projectors are applied in real space on slabs. Structures were converged on r²SCAN+rVV10's own forces, to 0.03 eV/Å unless a doubt says otherwise, by our optimiser, in which a learned potential only chooses the next point, or for some of this step's minima by a preconditioned L-BFGS on DFT's forces alone. Each energy is then a single point from a fresh start, with its total moment held at a whole number. Where a closed shell on a slab had orbitals that polarise easily, or a narrow gap, a start with opposed moments was tried too, and a triplet if that won, if the gap was narrow or, in r²SCAN+rVV10, if one atom had filled and empty levels close together. A molecule with a small gap was tried at other total moments. Other methods began from r²SCAN+rVV10's moments, and on a slab kept an open shell's total. The lowest state is given, and that search can miss a lower one. The values in HSE06-D3(BJ), rev-vdW-DF2 and RPBE are such single points on r²SCAN+rVV10's structures, and not those methods' own minima or saddles. RPBE has no dispersion term, so can put a state that dispersion binds, as it does a large adsorbed molecule, far too high. Short launches in RPBE start each run, seed its spins, and print the charges of r²SCAN+rVV10's orbitals, which they then hold still. Their energies and forces, of which VASP can warn, aren't used.", "search": "Paths were searched with the potential PET-MAD (PET-MAD-S 1.6, learned from r²SCAN without spin), with D3(BJ) added. From 17 choices of reacting atoms it relaxed 99 poses with the bonds half made, tried to climb from 16 of them to saddles, and drove the bonds from 10 other starts, and found 12 paths, repeats included. The choices were of these sorts: the group's CH₃ moves to a surface Ga atom that is bonded to its site, and its Ga atom bonds to a surface Ga atom that is bonded to its site; the group's CH₃ moves to a surface Ga atom that is bonded to its site, and its Ga atom bonds to a surface Ga atom that is three or more bonds from its site; the group's CH₃ moves to a surface Ga atom that is bonded to its site, and its Ga atom bonds to a surface P atom that is two bonds from its site; the group's CH₃ moves to a surface Ga atom that is three or more bonds from its site, and its Ga atom bonds to a surface Ga atom that is bonded to its site; the group's CH₃ moves to a surface Ga atom that is three or more bonds from its site, and its Ga atom bonds to a surface Ga atom that is three or more bonds from its site; the group's CH₃ moves to a surface Ga atom that is three or more bonds from its site, and its Ga atom bonds to a surface P atom that is two bonds from its site; the group's CH₃ moves to a surface P atom that is two bonds from its site, and its Ga atom bonds to a surface Ga atom that is bonded to its site; the group's CH₃ moves to a surface P atom that is two bonds from its site, and its Ga atom bonds to a surface Ga atom that is three or more bonds from its site. 3 of the lowest paths were then tried in DFT. The record gives one that runs downhill from the gas if there is one, and otherwise the lowest, preferring those without side reactions. Each saddle has a negative curvature in DFT, and was followed down on both sides. A lower path, or another reaction altogether, may exist. For the product, DFT also began from a like step's form, with this step's elements put in and relaxed on a learned potential.", "zero_point_terms": "They are harmonic, from the vibrations of 15 atoms at and around the reacting bonds, with all the others held. Each is for r²SCAN+rVV10's own states, and needn't suit a method whose value is between others. DFT's are from central differences of 0.03 Å, which soften the turning of an X–H, so that a free H₂'s or HF's reads up to about 200i cm⁻¹. "}, "known_errors": ["This sort of step missed our check against measurements. Against a barrier that we estimated from the measured lifetime of SiH₃ on Si(001) and an assumed prefactor, with zero-point terms added and the lowest of our mechanisms, r²SCAN+rVV10 was 0.34 eV too low (36% of its size). On the same structures the error was 0.34 eV (37%) in HSE06-D3(BJ), 0.53 eV (56%) in rev-vdW-DF2, 0.40 eV (43%) in RPBE. These checks, and any counts of repeated searches, are from calculations in our DFT code, another code. On our DFT code's structures for 81 cases, VASP's barriers and energies differed from that code's by a mean 0.016 eV in r²SCAN+rVV10 (1.4% of their mean size), by 0.009 eV or less in HSE06-D3(BJ) and RPBE (under 1%), and by 0.031 eV in rev-vdW-DF2 (3%). In the 38 quickest of 64 cases that were repeated whole, r²SCAN+rVV10's values differed by a median 0.013 eV (1%). But three of those searches ended with another path or site, and had values up to fourfold, or 1.5 eV, apart.", "In 94 random steps of this kind, a second search with two to four times the tries found a path more than 0.1 eV lower, or one with no barrier, in 6, where barriers averaged 1.0 eV. Six slower ones hadn't ended, and neither search can find a mechanism that wasn't among its routes.", "In our DFT code, a finer k-mesh moved barriers and reaction energies by under 0.01 eV on average (under 1%), and by 0.17 eV at most.", "Energies are electronic ones, extrapolated to no smearing, with no zero-point, thermal or entropy terms and no spin–orbit coupling. They hold for this slab and coverage, and the slab's size wasn't varied for this case."], "reacting_bonds": {"site_and_mechanism": "the group's CH₃ moves to a surface Ga atom that is bonded to its site, and its Ga atom bonds to a surface Ga atom that is bonded to its site", "bonds_to_form": ["C82–Ga4", "Ga77–Ga4"], "bonds_to_break": ["Ga77–C82"], "bonds_free_to_break_or_stay": ["P2–Ga4"]}, "outcome": "One saddle was found on the path.", "values": [{"quantity": "barrier", "definition": "The energy of the saddle less that of the surface before the step.", "eV": {"r²SCAN+rVV10": 0.53, "HSE06-D3(BJ)": 0.57, "rev-vdW-DF2": 0.57, "RPBE": 0.48}, "agreement": "The slab's 3 methods with dispersion span 0.04 eV, or 8% of r²SCAN+rVV10's value.", "zero_point_term_to_add_eV": {"r²SCAN+rVV10": -0.01}}, {"quantity": "reverse barrier", "definition": "The energy of the saddle less that of the path's end.", "eV": {"r²SCAN+rVV10": 0.36, "HSE06-D3(BJ)": 0.41, "rev-vdW-DF2": 0.42, "RPBE": 0.34}, "agreement": "The slab's 3 methods with dispersion span 0.06 eV, or 17% of r²SCAN+rVV10's value.", "zero_point_term_to_add_eV": {"r²SCAN+rVV10": -0.01}}, {"quantity": "reaction energy", "definition": "The energy of the path's end less that of the surface before the step. It's negative where the step releases energy. The product is the minimum in which this path ends, and may not be the lowest.", "eV": {"r²SCAN+rVV10": 0.17, "HSE06-D3(BJ)": 0.16, "rev-vdW-DF2": 0.14, "RPBE": 0.14}, "agreement": "The slab's 3 methods with dispersion agree on the sign, and span 0.03 eV, or 18% of r²SCAN+rVV10's value. RPBE, without dispersion, has the same sign as r²SCAN+rVV10.", "zero_point_term_to_add_eV": {"r²SCAN+rVV10": 0.01}}, {"quantity": "reaction energy to the lowest product found", "definition": "The same equation's energy, to the lowest product found, which DFT relaxed from a form that this or a like step had reached. This case's series take this value. Its route or site, before it relaxed: with the CH₃ on a neighbouring P, and the GaCH₃ off its own P, between a neighbouring Ga and the next row. In it P1 is bonded to C82, Ga6, Ga13 and Ga4; Ga4 is bonded to P2, P16, P1 and Ga77; P8 is bonded to Ga10, Ga11, Ga20 and Ga77; Ga77 is bonded to C78, Ga4, P8 and P7; C82 is bonded to H84, H83, H85 and P1.", "eV": {"r²SCAN+rVV10": -0.13, "HSE06-D3(BJ)": -0.12, "rev-vdW-DF2": -0.25, "RPBE": -0.32}, "agreement": "The slab's 3 methods with dispersion agree on the sign, and span 0.13 eV, or 100% of r²SCAN+rVV10's value. RPBE, without dispersion, has the same sign as r²SCAN+rVV10."}], "rate_constants": {"about": "log₁₀ of rates in s⁻¹ over one saddle at one site, by harmonic transition-state theory. Each takes its method's energies, and r²SCAN+rVV10's quantum vibrations of the atoms that the zero-point terms cover, with those under 50 cm⁻¹ raised to that. The spread is that of the methods with dispersion. It isn't the whole error, since tunnelling, other paths, anharmonic motion and the other atoms' entropy are left out. None is given where a barrier is too low for the theory, or from a molecule that the method binds by under 3kT. They haven't been checked against measurements, and aren't rates of growth or etching.", "tables": [{"of": "From the surface before the step over the saddle.", "rates": [{"celsius": 400, "log10_per_second": {"r²SCAN+rVV10": 8.2, "HSE06-D3(BJ)": 7.9, "rev-vdW-DF2": 8.0, "RPBE": 8.7}, "spread_in_decades": 0.3}, {"celsius": 550, "log10_per_second": {"r²SCAN+rVV10": 9.0, "HSE06-D3(BJ)": 8.7, "rev-vdW-DF2": 8.8, "RPBE": 9.3}, "spread_in_decades": 0.3}, {"celsius": 700, "log10_per_second": {"r²SCAN+rVV10": 9.5, "HSE06-D3(BJ)": 9.3, "rev-vdW-DF2": 9.3, "RPBE": 9.8}, "spread_in_decades": 0.2}]}, {"of": "Backwards from the path's end over the saddle.", "rates": [{"celsius": 400, "log10_per_second": {"r²SCAN+rVV10": 9.5, "HSE06-D3(BJ)": 9.1, "rev-vdW-DF2": 9.0, "RPBE": 9.7}, "spread_in_decades": 0.5}, {"celsius": 550, "log10_per_second": {"r²SCAN+rVV10": 10.0, "HSE06-D3(BJ)": 9.7, "rev-vdW-DF2": 9.6, "RPBE": 10.1}, "spread_in_decades": 0.4}, {"celsius": 700, "log10_per_second": {"r²SCAN+rVV10": 10.3, "HSE06-D3(BJ)": 10.1, "rev-vdW-DF2": 10.0, "RPBE": 10.4}, "spread_in_decades": 0.3}]}]}, "notes": ["HSE06-D3(BJ)'s exact exchange is on VASP's coarser grid (PRECFOCK = Fast). "], "states": {"about": "All of these are r²SCAN+rVV10's, unless a key names another method. An atom's number is its place in the cell, and a bonded neighbour is any atom within about 1.3 times the sum of the covalent radii, which at a saddle can be a mere contact. Energies count from the surface before the step, with any arriving gas far away. An imaginary wavenumber is from DFT's curvature along a direction that the optimiser's model gave, so its size is roughly a lower limit. A slab's gap and edges are those of the whole thin slab at its k-points, surface states and underside included, so they aren't the material's own. Those points omit Γ, so they can overstate even the slab's gap, and serve only to compare states. The dipole is the whole cell's, and is positive where its positive end is on top. Bader's charges are from VASP's smooth valence density, in basins that critic2 found, and in tests lay up to 0.23 e from those of our DFT code (about 6% of Si's, and 10% of H's). ", "in_order": [{"state": "the surface before the step", "is": "a minimum", "energy_eV": 0.0, "lengths_Å": {"C82–Ga4": 4.33, "Ga77–Ga4": 3.9, "Ga77–C82": 1.96, "P2–Ga4": 2.33}, "bonded_neighbours_Å": {"P2": "Ga4 2.33, Ga77 2.34, Ga14 2.38, Ga5 2.45", "Ga4": "P1 2.28, P16 2.31, P2 2.33", "Ga77": "C82 1.96, C78 1.96, P2 2.34", "C82": "H84 1.09, H83 1.09, H85 1.10, Ga77 1.96"}, "bader_charges_e": {"P2": -0.91, "Ga4": 0.8, "Ga77": 1.13, "C82": -0.44}, "gap_eV": {"r²SCAN+rVV10": 1.91, "HSE06-D3(BJ)": 2.39}, "band_edges_from_the_vacuum_eV": {"r²SCAN+rVV10": {"highest_filled": -5.27, "lowest_empty": -3.36}, "HSE06-D3(BJ)": {"highest_filled": -5.55, "lowest_empty": -3.16}}, "dipole_e_Å": 0.1}, {"state": "the path's start", "is": "a minimum", "energy_eV": 0.02, "lengths_Å": {"C82–Ga4": 3.74, "Ga77–Ga4": 3.03, "Ga77–C82": 1.96, "P2–Ga4": 2.3}, "other_bonds_since_the_reactants": "P1–Ga77 formed"}, {"state": "the saddle", "is": "a saddle", "energy_eV": 0.53, "lengths_Å": {"C82–Ga4": 2.19, "Ga77–Ga4": 2.52, "Ga77–C82": 2.28, "P2–Ga4": 2.37}, "angles_deg": {"Ga77–C82–Ga4": 69, "P2–Ga4–C82": 93, "C82–Ga77–Ga4": 54, "P2–Ga4–Ga77": 59}, "bonded_neighbours_Å": {"P2": "Ga14 2.32, Ga4 2.37, Ga77 2.39, Ga5 2.46", "Ga4": "C82 2.19, P16 2.26, P2 2.37, P1 2.37, Ga77 2.52", "Ga77": "C78 1.94, C82 2.28, P2 2.39, P1 2.49, Ga4 2.52", "C82": "H83 1.09, H84 1.10, H85 1.10, Ga4 2.19, Ga77 2.28"}, "bader_charges_e": {"P2": -0.92, "Ga4": 0.91, "Ga77": 1.1, "C82": -0.5}, "gap_eV": {"r²SCAN+rVV10": 1.88, "HSE06-D3(BJ)": 2.36}, "dipole_e_Å": 0.19, "other_bonds_since_the_reactants": "P1–Ga77 formed"}, {"state": "the path's end", "is": "a minimum", "energy_eV": 0.17, "lengths_Å": {"C82–Ga4": 1.97, "Ga77–Ga4": 3.03, "Ga77–C82": 3.79, "P2–Ga4": 2.4}, "bonded_neighbours_Å": {"P2": "Ga14 2.34, Ga77 2.35, Ga4 2.40, Ga5 2.51", "Ga4": "C82 1.97, P16 2.30, P1 2.40, P2 2.40", "Ga77": "C78 1.95, P2 2.35, P1 2.40", "C82": "H85 1.09, H83 1.09, H84 1.10, Ga4 1.97"}, "bader_charges_e": {"P2": -0.92, "Ga4": 0.99, "Ga77": 1.01, "C82": -0.44}, "gap_eV": {"r²SCAN+rVV10": 1.88, "HSE06-D3(BJ)": 2.36}, "dipole_e_Å": 0.09, "other_bonds_since_the_reactants": "P1–Ga77 formed"}]}, "structures": {"about": "Positions in Å of the reacting groups and the atoms that hold them, with the vacuum along +z. The slab is periodic in its plane, so two bonded atoms may be printed a cell apart. The minima and saddles are r²SCAN+rVV10's.", "the path's start": "P1 0.11 1.24 15.07; P2 3.77 1.26 15.02; Ga4 1.92 2.46 14.36; Ga5 5.83 2.63 15.16; Ga14 3.82 -0.08 13.08; P16 1.94 4.16 12.89; Ga77 2.14 0.57 16.71; C78 1.94 -1.37 16.97; C82 2.04 1.98 18.07; H83 1.14 1.87 18.67; H84 2.92 1.90 18.73; H85 2.04 2.98 17.62", "the saddle": "P1 0.12 1.23 14.95; P2 3.78 1.25 14.95; Ga4 1.94 2.71 14.65; Ga5 5.82 2.61 15.16; Ga14 3.83 -0.10 13.05; P16 1.94 4.17 12.92; Ga77 2.02 1.08 16.56; C78 1.85 0.30 18.33; C82 1.95 3.35 16.74; H83 0.98 3.50 17.21; H84 2.72 3.18 17.50; H85 2.25 4.32 16.32", "the path's end": "P1 0.16 1.30 14.92; P2 3.70 1.27 14.96; Ga4 1.94 2.90 14.92; Ga5 5.84 2.56 15.20; Ga14 3.82 -0.02 13.02; P16 1.94 4.11 12.96; Ga77 1.95 0.04 15.93; C78 1.81 -1.32 17.32; C82 1.85 3.75 16.70; H83 0.82 4.06 16.92; H84 2.17 3.04 17.47; H85 2.49 4.63 16.76"}, "run_times": ["relaxations with the learned potential PET-MAD and D3(BJ) (85 atoms): 69 s on 8 vCPUs (Intel Xeon).", "search for the step's paths with the learned potential PET-MAD and D3(BJ) (85 atoms): 2,128 s on 16 vCPUs (AMD EPYC).", "r²SCAN+rVV10 relaxation in VASP, with the learned potential PET-MAD choosing the steps, 5 runs (85 atoms): 1,296 to 2,382 s each on 32 vCPUs (AMD EPYC, Intel Xeon).", "r²SCAN+rVV10 single point in VASP, after a rough start in RPBE, 9 runs (85 atoms): 435 to 939 s each on 32 vCPUs (AMD EPYC, Intel Xeon).", "r²SCAN+rVV10 search for saddles and their ends in VASP, with the learned potential PET-MAD choosing the steps (85 atoms): 11,130 s on 32 vCPUs (Intel Xeon).", "r²SCAN+rVV10 relaxation in VASP, by a preconditioned L-BFGS (85 atoms): 1,216 s on 32 vCPUs (Intel Xeon).", "rev-vdW-DF2 single point in VASP, after a rough start in RPBE, 4 runs (85 atoms): 234 to 271 s each on 32 vCPUs (AMD EPYC, Intel Xeon).", "RPBE single point in VASP, after a rough start in RPBE, 4 runs (85 atoms): 207 to 435 s each on 32 vCPUs (AMD EPYC, Intel Xeon).", "HSE06-D3(BJ) single point in VASP, after a rough start in RPBE, 4 runs (85 atoms): 2,250 to 3,853 s each on 32 vCPUs (AMD EPYC, Intel Xeon).", "r²SCAN+rVV10 force constants by finite differences in VASP, 3 runs (85 atoms): 13,040 to 23,809 s each on 32 vCPUs (AMD EPYC).", "search for the lowest product with the learned potential PET-MAD and D3(BJ) (85 atoms): 255 s on 16 vCPUs (Intel Xeon)."]}